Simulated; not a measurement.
{"formula": "LiLaPdSn", "space_group": "F-43m", "property": "spin–orbit splittings at the band edges", "method": {"name": "r²SCAN with spin–orbit coupling", "program": "dft", "known_error": "In our tests on 11 semiconductors with no atom heavier than tellurium, r²SCAN's split-off energies were typically 5% under the measured ones (in Carrier and Wei, arXiv:cond-mat/0403409), while its gaps are usually too narrow, and its spin splittings have had only one test against measurement (Sakano et al., arXiv:1205.3005)."}, "notes": ["The bands, and so the gap, were made self-consistent with spin–orbit coupling, with no atom moved.", "Coordinates of k are in the reciprocal axes of the conventional cell.", "The remaining notes are on the crystal's structure and ground state.", "In an intermetallic compound, boride, carbide or silicide of a transition metal, the gap in r²SCAN can be too wide as well as too narrow."], "structure": {"cell": {"a": 6.961}, "sites": [["Li", "4a", 0, 0, 0], ["La", "4c", 0.25, 0.25, 0.25], ["Pd", "4b", 0.5, 0.5, 0.5], ["Sn", "4d", 0.75, 0.75, 0.75]], "relaxed_in": "r²SCAN", "starting_structure": "a calculated one from the Open Quantum Materials Database"}, "values": {"r²SCAN_gap_without_the_coupling_eV": 0.3, "r²SCAN_gap_with_the_coupling_eV": 0.3, "valence_top_at": "near k = (0.2, 0.2, 0)", "conduction_bottom_at": "near k = (0.58, 0, 0)", "valence_spin_splitting_meV": 20, "conduction_spin_splitting_meV": 0}, "ground_state": {"method": "r²SCAN", "program": "dft", "energy_above_hull_meV_per_atom": 0, "magnetic_order": "none"}, "notes_on_the_results": {"notes": ["Without the coupling, neither edge is a threefold level that lies clear of the other bands, so no split-off energy is given.", "Spins at the valence edge: the band's two branches lie 20 meV apart. The edge is a valley away from the k-points at which time reversal makes them meet, so it has no linear coefficient.", "Spins at the conduction edge: the band's two branches lie within 1 meV of each other. The edge is a valley away from the k-points at which time reversal makes them meet, so it has no linear coefficient. Of such points the band comes nearest to the edge at X, 46 meV higher, near which its branches part by 2αk, with α of 0.08 eV Å across [1 0 0] and next to nothing along it."]}, "run_times": {"this_property": ["r²SCAN+SOC single point with band energies (4 atoms, 6×6×6 k-mesh, with a search for the band edges over many further k-points): 14 s on 4 vCPUs (AMD EPYC)."]}}